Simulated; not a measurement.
{"formula": "KNaPt(CN)4·3H2O", "space_group": "Cc", "property": "refractive index and optical absorption", "method": {"name": "r²SCAN+rVV10 by independent particles, moved to HSE06's gap, without excitons, local fields, phonons or spin–orbit coupling", "program": "dft", "known_error": "In our tests on 54 crystals with direct gaps over 1.2 eV, it missed the refractive index measured below the gap by 3% on average, while Abbe numbers were about a quarter too high, and absorption near the edge was often only half the measured."}, "notes": ["If p, d or f levels of Pt form a band edge, spin–orbit coupling mixes them, which can shrink the spread between polarisations.", "The onsets share the error of HSE06's gap. We have no test on such crystals, and in our tests on nine compounds of Pd, Pt or Ir without moments, none an oxide, fluoride or chloride, HSE06 missed the measured gap by 0.3 eV on average, either way.", "Coordinates of k are in the reciprocal axes of the conventional cell.", "The remaining notes are on the crystal's structure and ground state.", "In our tests on compounds of Rh, Ir, Pd, Pt or Au with oxygen or a halogen, the gap in r²SCAN+rVV10 was typically 30 to 50% narrower than HSE06's, which may itself be too wide.", "With spin–orbit coupling a gap in r²SCAN+rVV10 is usually too narrow, so it needn't be nearer the real one than the gap without."], "caution": "Some of these results are doubtful; see the notes after them.", "values": {"refractive_index_at_long_wavelengths": 1.86, "electronic_permittivity": 3.5, "refractive_index_at_589_nm": 1.71, "refractive_index_at_589_nm_by_polarisation": {"along c": 1.54, "perpendicular to the bc plane": 1.8, "along b": 1.8}, "birefringence_at_long_wavelengths": 0.301, "birefringence_at_589_nm": 0.269, "abbe_number": null, "onset_of_direct_absorption_at_1_per_μm_eV": 1.87, "onset_above_band_gap_eV": 0.01, "onset_of_direct_absorption_at_10_per_μm_eV": 1.89, "direct_absorption_at_589_nm_per_μm": 19, "efficiency_of_an_ideal_solar_cell_0.5_μm_thick_by_direct_absorption_percent": 24.7}, "structure": {"cell": {"a": 12.729, "b": 13.58, "c": 6.257, "beta": 113.92}, "sites": [["K", "4a", 0.0077, 0.2441, -0.0006], ["Na", "4a", 0.2371, 0.4073, 0.4663], ["Pt", "4a", 0.2763, 0.0032, 0.4937], ["C", "4a", 0.114, 0.0399, 0.8462], ["C", "4a", 0.2293, 0.1433, 0.4548], ["C", "4a", 0.3261, 0.1359, 0.0238], ["C", "4a", 0.4388, 0.0453, 0.6524], ["O", "4a", 0.1278, 0.3319, 0.7497], ["O", "4a", 0.2782, 0.4348, 0.1378], ["O", "4a", 0.412, 0.3548, 0.7601], ["N", "4a", 0.0188, 0.0661, 0.7641], ["N", "4a", 0.0335, 0.4291, 0.2503], ["N", "4a", 0.2047, 0.2263, 0.4321], ["N", "4a", 0.3569, 0.2171, 0.0351], ["H", "4a", 0.0677, 0.3678, 0.6269], ["H", "4a", 0.1509, 0.2806, 0.6688], ["H", "4a", 0.235, 0.3915, 0.0067], ["H", "4a", 0.3591, 0.4268, 0.1667], ["H", "4a", 0.3964, 0.3082, 0.8634], ["H", "4a", 0.4608, 0.4042, 0.8647]], "relaxed_in": "r²SCAN+rVV10", "starting_structure": "a measured one from the Crystallography Open Database"}, "ground_state": {"method": "r²SCAN+rVV10", "program": "dft", "energy_above_hull_meV_per_atom": 133, "magnetic_order": "none"}, "notes_on_the_results": {"notes": ["Every transition is moved up by 0.64 eV, which makes the least direct gap 1.87 eV, as in HSE06. That is also its band gap, to within 0.02 eV.", "The transition across r²SCAN+rVV10's least direct gap, at the zone-boundary point k = (0, 1, 0), is allowed: its Kane energy 2|p|²/m is 2.90 eV, as a mean over polarisations.", "Some polarisation reaches 1 per μm at 1.87 eV, and each has done so by 4.61 eV. But they don't all reach it at once until 6.56 eV.", "Up to 9 eV, the mean ε₂, smoothed, has peaks of 5.2 at 2.0 eV, 0.86 at 4.8 eV, 4.3 at 7.8 eV and 5.2 at 8.5 eV.", "Light of 589 nm lies above the direct gap, so the index there is the real part of a complex one, which we haven't tested and which can change fast with the wavelength. The mean index doesn't rise from 656 nm to 486, where it is 3.03 and 1.42, so it has no Abbe number.", "The mean indices, the absorption, its onsets and the efficiency are from n and k averaged over the three principal polarisations, whose permittivities are the eigenvalues of the complex tensor. The electronic permittivity is the mean of those eigenvalues in the static limit, and so needn't be the mean index squared. At 589 nm the three polarisations have indices of 1.54, 1.80 and 1.80, and coefficients 4πk/λ of 57, under 0.01 and under 0.01 per μm. The onsets that are given for single polarisations are for linear ones, which needn't be these. Where the polarisations differ much, a real film or powder can be far from their mean, depending on its grains' size and orientation. Strong transitions at lower photon energies push at least one polarisation's ε₁ near or below zero there. Local fields and those transitions' lifetimes would move and weaken that resonance, so the values at this wavelength are only rough.", "Sunlight (AM1.5G) offers 17.7 mA/cm² above the band gap of 1.87 eV, of which a film 500 nm thick on a mirror, with no reflection at its front, absorbs 17.1. With only the radiative loss of a perfect absorber with that gap, a film's efficiency would be 24.7%.", "Spin–orbit coupling, which is left out, narrows the least direct gap by 0.13 eV, and may move the onsets by as much.", "The remaining notes are on the crystal's structure and ground state.", "Its volume ends 6% smaller than in the measured structure from which it began."]}, "run_times": {"this_property": ["HSE06 single point with band energies (40 atoms, 36 k-points, bands at 2 k-points): 56 s on 32 vCPUs (AMD EPYC).", "r²SCAN+rVV10 single point with independent-particle optics, 2 runs (40 atoms, 36 k-points): 45 s (1 k-point for the optics, 60 empty bands) and 10 min (121 empty bands) on 16 vCPUs (AMD EPYC).", "Together these used 3.5 vCPU-hours."]}}